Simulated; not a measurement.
{"material": "amorphous Sr₀.₈Al₀.₂O₀.₈N₀.₂ on 4H-SiC", "family": "amorphous insulators on GaN and silicon carbide", "design": {"channel": "4H-SiC", "host": "Sr", "guest": "Al", "share": 0.2, "nitrogen": 0.2}, "what": "one cell of amorphous Sr₀.₈Al₀.₂O₀.₈N₀.₂", "formula": "Al11Sr44N11O44", "method": "Quenched from the melt with the learned potential PET-MAD, which also gave the vibrations, and relaxed with its cell in r²SCAN (our DFT code). The gap with vibrations is from one snapshot, so its difference from the gap at rest is noisy. A gap is at Γ. It passes over one filled level for every 20 anions, and up to as many empty ones that are spread over fewer than ten atoms. The optical permittivity is from r²SCAN in VASP.", "check_against_measurements": {"summary": "Barriers for holes were compared with 18 photoemission values from three groups, mostly of simple oxides on GaN. A change of insulator within one group's values was 0.63 eV off, against 1.03 eV for predicting no change, but among the metal oxides alone it was hardly better than predicting no change. Barriers for electrons failed the same check (1.6 eV off, no better than no change), and oxynitrides, the interface's own dipole and the other properties are unchecked.", "properties": {"barrier for holes": {"bar": "missed, with an error in a change of 0.63 eV, where 0.5 was allowed and predicting no change gives 1.03", "least_change_taken_as_resolved": "0.65 eV"}}, "failed": {"barrier for electrons": "an error in a change of 1.63 eV, against a bar of 0.50 and 1.60 for predicting no change"}}, "known_limit": "Against 12 measured cases on GaN and SiC, ten of this method's conduction edges were within about 0.8 eV, as often high as low. MgO's was about 3 eV too low, and that of an oxide of Al and Ti 1.5 eV too high. So a change in the barrier for electrons between insulators was no better than predicting none.", "caveats": ["By our own rule, a cell is partly crystallised if its cations' strongest Bragg peak is over half a perfect crystal's. Glassy ones have 0.15 to 0.4 of it, and some lie between.", "The hybrid's gaps of these glasses can miss those of real films by about 2 eV either way. Silica's is 9.9 eV against a measured 8.9 (Afanas'ev and Stesmans, 2000), and MgO's barriers on GaN are 2.3 eV for holes and 0.1 for electrons, against a measured 1.2 and 2.8 (Supardan and colleagues, 2019)."], "quench_ps": 13.8, "partly_crystallised": false, "gap_ev": {"r2scan": 0.698, "hse06": 1.355, "dielectric_dependent_pbe0": 2.168, "dielectric_dependent_pbe0_with_vibrations": 2.287}, "cations": {"Al": {"anions_around": 4.0, "median_bond_angstrom": 1.83}, "Sr": {"anions_around": 5.159, "median_bond_angstrom": 2.547}}, "largest_force_left_ev_angstrom": 0.048, "structure_from_learned_potential": {"lattice_angstrom": [[12.737, 0.0, 0.0], [0.0, 12.737, 0.0], [0.0, 0.0, 12.737]], "sites_fractional": [["Sr", 0.1579, 0.723, 0.2715], ["O", 0.4306, 0.7902, 0.3403], ["Sr", 0.3858, 0.4396, 0.1033], ["Sr", 0.3807, 0.6159, 0.3465], ["Sr", 0.3325, 0.9958, 0.832], ["Sr", 0.4952, 0.2341, 0.6793], ["Sr", 0.567, 0.7551, 0.1964], ["Sr", 0.4992, 0.9719, 0.323], ["Sr", 0.9414, 0.0088, 0.9185], ["O", 0.7881, 0.2835, 0.8484], ["Al", 0.0365, 0.4174, 0.7114], ["O", 0.263, 0.5883, 0.1908], ["Sr", 0.1326, 0.5494, 0.9911], ["Al", 0.7129, 0.5675, 0.4395], ["Sr", 0.9959, 0.0477, 0.247], ["Al", 0.5949, 0.5011, 0.2963], ["O", 0.7106, 0.9165, 0.5498], ["Sr", 0.1439, 0.2542, 0.0658], ["Sr", 0.494, 0.4888, 0.5905], ["O", 0.3306, 0.5131, 0.7025], ["O", 0.4727, 0.1408, 0.8419], ["O", 0.6441, 0.1171, 0.6388], ["N", 0.3258, 0.8116, 0.7268], ["Sr", 0.3264, 0.7055, 0.0466], ["O", 0.7743, 0.4071, 0.0597], ["O", 0.9153, 0.505, 0.738], ["Al", 0.7883, 0.1218, 0.3661], ["O", 0.6281, 0.5657, 0.8895], ["O", 0.2283, 0.6856, 0.443], ["N", 0.6554, 0.0663, 0.4065], ["O", 0.4621, 0.1535, 0.2611], ["O", 0.7346, 0.5477, 0.296], ["N", 0.0892, 0.4578, 0.5848], ["Sr", 0.4366, 0.6407, 0.8091], ["Sr", 0.3791, 0.0944, 0.1002], ["Sr", 0.6841, 0.7548, 0.9141], ["O", 0.5041, 0.7517, 0.0127], ["Sr", 0.1465, 0.435, 0.2818], ["N", 0.5674, 0.5663, 0.4232], ["O", 0.9728, 0.9461, 0.0972], ["Sr", 0.2797, 0.195, 0.3117], ["O", 0.991, 0.674, 0.227], ["Sr", 0.7072, 0.5683, 0.7132], ["N", 0.8609, 0.9842, 0.3683], ["Sr", 0.7745, 0.3234, 0.6333], ["Sr", 0.8578, 0.7968, 0.6176], ["Sr", 0.6647, 0.0831, 0.8445], ["Sr", 0.951, 0.5567, 0.5079], ["Sr", 0.9554, 0.7542, 0.0559], ["O", 0.7957, 0.1746, 0.2342], ["Al", 0.7318, 0.9405, 0.4085], ["O", 0.8132, 0.7103, 0.7755], ["O", 0.3193, 0.5287, 0.9307], ["Al", 0.94, 0.6416, 0.7817], ["O", 0.9694, 0.6187, 0.9175], ["O", 0.1787, 0.2951, 0.4177], ["Sr", 0.799, 0.3556, 0.3386], ["O", 0.5592, 0.6785, 0.6639], ["Sr", 0.9096, 0.5099, 0.1859], ["N", 0.0213, 0.7159, 0.6879], ["O", 0.2655, 0.3258, 0.1819], ["N", 0.7576, 0.7484, 0.1012], ["O", 0.5652, 0.9162, 0.884], ["Sr", 0.1656, 0.9496, 0.0457], ["N", 0.4795, 0.959, 0.5365], ["O", 0.1532, 0.7605, 0.0192], ["O", 0.9669, 0.4378, 0.3499], ["Sr", 0.0117, 0.2994, 0.4931], ["O", 0.4812, 0.2855, 0.0112], ["Sr", 0.8287, 0.7447, 0.294], ["Sr", 0.627, 0.3776, 0.8913], ["Sr", 0.3171, 0.849, 0.5233], ["Sr", 0.8439, 0.2312, 0.054], ["N", 0.137, 0.4156, 0.8242], ["O", 0.6057, 0.3639, 0.2829], ["Al", 0.6061, 0.0248, 0.5414], ["Sr", 0.9211, 0.4271, 0.9183], ["O", 0.3596, 0.9246, 0.0051], ["Al", 0.9002, 0.212, 0.8055], ["O", 0.9831, 0.1991, 0.9245], ["Al", 0.2798, 0.4465, 0.8177], ["O", 0.1819, 0.0886, 0.1821], ["O", 0.5203, 0.5552, 0.1929], ["O", 0.1334, 0.9938, 0.8637], ["Al", 0.4965, 0.891, 0.0031], ["Sr", 0.6749, 0.564, 0.0722], ["O", 0.3559, 0.3259, 0.8098], ["Sr", 0.145, 0.8081, 0.8099], ["O", 0.6088, 0.3884, 0.7033], ["N", 0.8291, 0.2184, 0.4647], ["Sr", 0.7463, 0.9562, 0.14], ["O", 0.6683, 0.8479, 0.3299], ["O", 0.5446, 0.9497, 0.1213], ["Sr", 0.5153, 0.8607, 0.7063], ["O", 0.7722, 0.4684, 0.5132], ["Sr", 0.8397, 0.0733, 0.5875], ["Sr", 0.582, 0.7599, 0.4832], ["Sr", 0.1389, 0.2081, 0.8133], ["O", 0.7623, 0.0764, 0.0024], ["Sr", 0.6036, 0.2251, 0.1569], ["Sr", 0.2525, 0.3549, 0.5783], ["Al", 0.3985, 0.2371, 0.9076], ["O", 0.8559, 0.0839, 0.7713], ["O", 0.4293, 0.3205, 0.5263], ["O", 0.2831, 0.1745, 0.9539], ["Sr", 0.5478, 0.2395, 0.4113], ["O", 0.7796, 0.6829, 0.4802], ["N", 0.9768, 0.2785, 0.7036], ["O", 0.0386, 0.4136, 0.0905], ["Sr", 0.187, 0.6242, 0.6208]]}, "structure_after_r2scan": {"lattice_angstrom": [[12.734, -0.247, -0.232], [-0.247, 12.928, -0.211], [-0.232, -0.211, 12.541]], "sites_fractional": [["Sr", 0.1663, 0.7201, 0.2619], ["O", 0.3899, 0.7902, 0.2477], ["Sr", 0.3865, 0.4387, 0.1066], ["Sr", 0.3855, 0.6324, 0.3372], ["Sr", 0.311, 0.0017, 0.8302], ["Sr", 0.4918, 0.2312, 0.674], ["Sr", 0.5757, 0.7596, 0.1793], ["Sr", 0.4926, 0.9621, 0.309], ["Sr", 0.9433, 0.0133, 0.9258], ["O", 0.7903, 0.2789, 0.8478], ["Al", 0.0363, 0.4179, 0.708], ["O", 0.2566, 0.5724, 0.1928], ["Sr", 0.1448, 0.5473, 0.0056], ["Al", 0.7147, 0.5756, 0.4415], ["Sr", 0.0164, 0.0424, 0.2647], ["Al", 0.5906, 0.509, 0.295], ["O", 0.718, 0.9194, 0.5485], ["Sr", 0.1466, 0.2436, 0.0776], ["Sr", 0.4894, 0.4844, 0.5838], ["O", 0.3338, 0.5069, 0.7042], ["O", 0.4634, 0.1438, 0.8372], ["O", 0.6279, 0.1086, 0.6377], ["N", 0.3008, 0.8289, 0.7162], ["Sr", 0.3386, 0.7186, 0.0729], ["O", 0.7785, 0.4086, 0.0588], ["O", 0.9141, 0.4987, 0.7354], ["Al", 0.776, 0.1281, 0.3615], ["O", 0.6334, 0.5614, 0.8904], ["O", 0.2439, 0.6918, 0.4449], ["N", 0.649, 0.059, 0.4065], ["O", 0.4699, 0.1482, 0.2597], ["O", 0.7334, 0.5539, 0.2965], ["N", 0.0904, 0.4546, 0.5814], ["Sr", 0.4586, 0.6188, 0.8352], ["Sr", 0.3768, 0.0929, 0.0987], ["Sr", 0.6883, 0.7596, 0.9089], ["O", 0.5024, 0.7543, 0.9876], ["Sr", 0.1482, 0.4281, 0.2868], ["N", 0.5678, 0.5756, 0.4248], ["O", 0.9817, 0.9478, 0.1067], ["Sr", 0.3006, 0.2069, 0.3266], ["O", 0.9879, 0.6792, 0.2315], ["Sr", 0.7085, 0.5694, 0.7121], ["N", 0.8539, 0.9996, 0.3594], ["Sr", 0.781, 0.3389, 0.6359], ["Sr", 0.8682, 0.803, 0.6309], ["Sr", 0.6649, 0.0827, 0.841], ["Sr", 0.955, 0.5624, 0.5125], ["Sr", 0.9564, 0.7547, 0.0572], ["O", 0.7697, 0.1839, 0.2318], ["Al", 0.7303, 0.9431, 0.4054], ["O", 0.8244, 0.707, 0.7831], ["O", 0.3261, 0.5196, 0.9359], ["Al", 0.9455, 0.6342, 0.7816], ["O", 0.9846, 0.6165, 0.9184], ["O", 0.1635, 0.2743, 0.4176], ["Sr", 0.7884, 0.3652, 0.3362], ["O", 0.5599, 0.6774, 0.6796], ["Sr", 0.917, 0.5098, 0.1869], ["N", 0.0242, 0.702, 0.6825], ["O", 0.2717, 0.3252, 0.193], ["N", 0.7594, 0.7499, 0.0978], ["O", 0.5737, 0.9203, 0.8781], ["Sr", 0.1701, 0.9398, 0.0586], ["N", 0.4809, 0.9261, 0.5244], ["O", 0.1588, 0.754, 0.0497], ["O", 0.9651, 0.436, 0.3482], ["Sr", 0.9998, 0.3001, 0.4863], ["O", 0.4816, 0.2979, 0.0027], ["Sr", 0.8278, 0.7464, 0.2942], ["Sr", 0.635, 0.3744, 0.8917], ["Sr", 0.2933, 0.8606, 0.5285], ["Sr", 0.8474, 0.2363, 0.059], ["N", 0.1345, 0.4215, 0.8253], ["O", 0.5937, 0.3733, 0.2813], ["Al", 0.599, 0.0111, 0.5378], ["Sr", 0.9313, 0.4243, 0.9189], ["O", 0.364, 0.9281, 0.9943], ["Al", 0.9006, 0.2089, 0.8063], ["O", 0.9869, 0.2032, 0.9273], ["Al", 0.2782, 0.445, 0.8178], ["O", 0.1979, 0.0859, 0.1907], ["O", 0.5219, 0.564, 0.1878], ["O", 0.1247, 0.9728, 0.8776], ["Al", 0.4993, 0.894, 0.9913], ["Sr", 0.6838, 0.564, 0.0759], ["O", 0.3367, 0.317, 0.8008], ["Sr", 0.144, 0.7938, 0.8209], ["O", 0.606, 0.3882, 0.6985], ["N", 0.8049, 0.2315, 0.4643], ["Sr", 0.7518, 0.9665, 0.1412], ["O", 0.6642, 0.8413, 0.3323], ["O", 0.5549, 0.9456, 0.1147], ["Sr", 0.4911, 0.8502, 0.7135], ["O", 0.7702, 0.4776, 0.5138], ["Sr", 0.8254, 0.0866, 0.5873], ["Sr", 0.5973, 0.7617, 0.5027], ["Sr", 0.1391, 0.2274, 0.8152], ["O", 0.7743, 0.0757, 0.9999], ["Sr", 0.597, 0.2345, 0.1525], ["Sr", 0.2473, 0.3489, 0.5807], ["Al", 0.3927, 0.2396, 0.903], ["O", 0.8562, 0.0801, 0.7718], ["O", 0.4202, 0.307, 0.5128], ["O", 0.2796, 0.1785, 0.9561], ["Sr", 0.5651, 0.2364, 0.415], ["O", 0.7846, 0.6899, 0.4885], ["N", 0.973, 0.2779, 0.7026], ["O", 0.0431, 0.4077, 0.097], ["Sr", 0.199, 0.6238, 0.6219]]}, "run_times": ["r²SCAN and HSE06 on the channel's crystal in our DFT code (8 atoms): 8 s on 16 vCPUs (Intel Xeon).", "melt, quench and vibrations of the glass with PET-MAD, 6 runs (110 atoms): 1,805 to 2,743 s each on 4 vCPUs (AMD EPYC).", "r²SCAN relaxation of the glass in our DFT code, 5 runs (110 atoms): 132 to 558 s each on 16 vCPUs (AMD EPYC, Intel Xeon).", "levels of the glass in our DFT code, once with HSE06 and twice with dielectric-dependent PBE0, 5 runs (110 atoms): 309 to 393 s each on 16 vCPUs (AMD EPYC).", "r²SCAN relaxation of the glass in our DFT code, with no result: 374 s on 16 vCPUs (Intel Xeon).", "melt and quench of the insulator on the channel with PET-MAD, 10 runs (279 atoms): 952 to 2,575 s each on 16 vCPUs (AMD EPYC).", "r²SCAN relaxation of the stack in our DFT code, 10 runs (375 atoms): 271 to 1,254 s each on 16 vCPUs (AMD EPYC, Intel Xeon)."]}